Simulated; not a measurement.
{"formula": "Mg5BiSb2", "space_group": "Immm", "property": "relaxed structure and formation energy", "method": {"name": "r²SCAN+rVV10", "program": "dft"}, "notes": ["A learned potential took the relaxation's first steps, and DFT finished it. No distortion of lower symmetry was looked for, except any that an order of spins or orbitals brings, so the crystal may be unstable against one.", "The values with spin–orbit coupling rest on a further run, with no atom moved. All the others leave it out.", "The hull is built from a list of measured and predicted phases of these elements, in the same method. Most of those were relaxed by a learned potential and then loosely by DFT, which in a few left the potential's cell as it was.", "Without spin–orbit coupling, which lowers free atoms of Tl, Pb, Bi and Po, the cohesive energy is too high.", "The states at the Fermi level are averaged over about 0.1 eV.", "A label such as Mg1 counts that element's sites, in the structure's order.", "Our list of phases has no other structure of this formula, so none was compared."], "values": {"formation_energy_eV_per_atom": -0.301, "energy_above_hull_meV_per_atom": 104, "cohesive_energy_eV_per_atom": 2.45, "band_gap_eV": 0.0, "states_at_fermi_level_per_eV_per_atom": 0.21, "unenhanced_sommerfeld_coefficient_mJ_per_K2_per_mol_of_atoms": 0.51, "density_g_per_cm3": 4.74, "volume_Å3_per_atom": 25.13, "magnetic_order": "none", "formation_energy_with_spin_orbit_eV_per_atom": -0.298, "band_gap_with_spin_orbit_eV": 0.0, "states_at_fermi_level_with_spin_orbit_per_eV_per_atom": 0.2, "dimensions_of_bonding": 3, "is_polar": false, "nearest_neighbours_Å": {"Mg–Sb": 2.76, "Mg–Bi": 3.25}, "neighbours": {"Mg1": "2 Sb at 2.76 Å (180° apart), 8 Mg at 3.29 Å and 2 Bi at 3.44 Å", "Mg2": "3 Sb (1 at 2.88 and 2 at 2.92 Å), 2 Bi at 3.25 Å and 5 Mg at 3.29 to 3.60 Å", "Bi": "10 Mg (8 at 3.25 and 2 at 3.44 Å)", "Sb": "7 Mg (1 at 2.76, 2 at 2.88 and 4 at 2.92 Å)"}, "lowest_mixture_of_other_formulas": [{"formula": "Mg3Sb2", "space_group": "Ia-3", "share_of_atoms": 0.625, "formation_energy_eV_per_atom": -0.492, "structure_is_from": "the Materials Project"}, {"formula": "Mg3Bi2", "space_group": "P-3m1", "share_of_atoms": 0.312, "formation_energy_eV_per_atom": -0.31, "structure_is_from": "the Materials Project"}, {"formula": "Mg", "share_of_atoms": 0.062}], "energy_above_that_mixture_meV_per_atom": 104}, "structure": {"cell": {"a": 4.236, "b": 6.875, "c": 13.81}, "sites": [["Mg", "2a", 0, 0, 0], ["Mg", "8l", 0, 0.2438, 0.3696], ["Bi", "2d", 0.5, 0, 0.5], ["Sb", "4i", 0, 0, 0.2001]], "relaxed_in": "r²SCAN+rVV10", "before_relaxation": {"source": "a calculated one from the Alexandria database", "space_group": "Immm", "cell": {"a": 4.261, "b": 6.962, "c": 13.987}, "sites": [["Mg", "2a", 0, 0, 0], ["Mg", "8l", 0, 0.2455, 0.3711], ["Bi", "2d", 0.5, 0, 0.5], ["Sb", "4i", 0, 0, 0.2013]]}}, "notes_on_the_results": {"notes": ["The formation energy is relative to hcp Mg, rhombohedral Bi and rhombohedral Sb.", "The Mg₃Sb₂ in the mixture lies 7 meV per atom below its usual form, which is in space group P-3m1 (COD 1539534).", "No moments survive from a start with parallel spins."], "on_the_method": {"known_error": "On compounds with a large volume per atom in our tests, it missed measured formation enthalpies by 0.06 eV per atom and volumes by 1.7% on average. Its competing phases and elements may have used any of our builds. Put on one zero, their energies agreed within 0.13 meV per atom in nine of ten, but about one magnetic run in fifty ended in another state."}}, "run_times": {"relaxation_and_ground_state": ["The learned potential PET-MAD, first guess at the structure, which DFT may not use (8 atoms): 14 s on 4 vCPUs (AMD EPYC).", "r²SCAN+rVV10 single point, 4 runs (8 atoms): from 9 s (160 k-points, light settings) to 13 s (160 k-points, spin-polarised, light settings) on 4 vCPUs (Intel Xeon), summing to 43 s.", "r²SCAN+rVV10 relaxation (8 atoms, 192 k-points, 5 steps): 9 s on 16 vCPUs (Intel Xeon).", "r²SCAN+rVV10 single point with band energies (8 atoms, 243 k-points, bands at 171 k-points): 9 s on 16 vCPUs (Intel Xeon).", "r²SCAN+rVV10 single point with density of states (8 atoms, 135 k-points, 1,080-point k-mesh for the density of states): 8 s on 16 vCPUs (Intel Xeon).", "r²SCAN+rVV10+SOC single point with density of states (8 atoms, 135 k-points, 1,080-point k-mesh for the density of states): 19 s on 16 vCPUs (AMD EPYC).", "Together these used 16 vCPU-minutes."]}}